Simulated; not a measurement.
{"formula": "NaAuF4", "space_group": "I4/mcm", "property": "spin–orbit splittings at the band edges", "method": {"name": "r²SCAN with spin–orbit coupling", "program": "dft", "known_error": "In our tests on 11 semiconductors with no atom heavier than tellurium, r²SCAN's split-off energies were typically 5% under the measured ones (in Carrier and Wei, arXiv:cond-mat/0403409), while its gaps are usually too narrow, and its spin splittings have had only one test against measurement (Sakano et al., arXiv:1205.3005)."}, "notes": ["The bands, and so the gap, were made self-consistent with spin–orbit coupling, with no atom moved.", "The crystal has an inversion, which with time reversal keeps every level twofold, so no band's spins are split.", "Coordinates of k are in the reciprocal axes of the conventional cell.", "The remaining notes are on the crystal's structure and ground state.", "In our tests on compounds of Rh, Ir, Pd, Pt or Au with oxygen or a halogen, the gap in r²SCAN was typically 30 to 50% narrower than HSE06's, which may itself be too wide."], "caution": "The crystal's structure or ground state is in some doubt; see the notes after the results.", "structure": {"cell": {"a": 5.614, "c": 10.438}, "sites": [["Na", "4a", 0, 0, 0.25], ["Au", "4d", 0, 0.5, 0], ["F", "16l", 0.1736, 0.6736, 0.1305]], "relaxed_in": "r²SCAN", "starting_structure": "a measured one from the Crystallography Open Database"}, "values": {"r²SCAN_gap_without_the_coupling_eV": 2.59, "r²SCAN_gap_with_the_coupling_eV": 2.55, "valence_top_at": "zone-boundary point k = (0.5, 0.5, 0)", "conduction_bottom_at": "Γ", "valence_spin_splitting_meV": 0, "valence_spin_splitting_coefficient_α_eV_Å": 0, "conduction_spin_splitting_meV": 0, "conduction_spin_splitting_coefficient_α_eV_Å": 0}, "ground_state": {"method": "r²SCAN", "program": "dft", "energy_above_hull_meV_per_atom": 0, "magnetic_order": "none"}, "notes_on_the_results": {"notes": ["Without the coupling, neither edge is a threefold level that lies clear of the other bands, so no split-off energy is given.", "The remaining notes are on the crystal's structure and ground state.", "Learned potentials relaxed some other structures of this formula and put them higher, and DFT didn't calculate them, so one may still be lower."]}, "run_times": {"this_property": ["r²SCAN+SOC single point with band energies (12 atoms, 75 k-points, with a search for the band edges over many further k-points): 9 s on 16 vCPUs (AMD EPYC)."]}}